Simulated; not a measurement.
{"title": "Co-reactant's ligand exchange, on β-Si₃N₄(0001) with 6.0 NH₂ and 6.0 NH per nm²: first Hf(NMe₂)₄ binds at N–H and loses NMe₂ as HNMe₂; and in this step N₂H₄ replaces the grafted group's NMe₂ with NHNH₂, releasing HNMe₂", "sort": "co-reactant's ligand exchange", "process": "Steps of this sort occur in a co-reactant's half-cycle of atomic layer deposition. These molecules and this surface are one of many combinations that were calculated for comparison, and need not be a working process.", "equation": "N–Hf(NMe₂)₃* + N₂H₄ → N–Hf(NMe₂)₂(NHNH₂)* + HNMe₂", "notation": "A star marks what is bound to the surface. The atoms before a grafted atom count the surface's hydrogens that its ligands have taken, and it may be bonded to more. NMe₂ is dimethylamido.", "surface": "β-Si₃N₄(0001) with 6.0 NH₂ and 6.0 NH per nm², carrying the product of N–H* + Hf(NMe₂)₄ → N–Hf(NMe₂)₃* + HNMe₂. Its Hf atom is bonded to one NH and one NH₂ of the face's own", "molecules": ["Hf(NMe₂)₄, tetrakis(dimethylamido)hafnium (TDMAH)", "N₂H₄, hydrazine", "HNMe₂, dimethylamine"], "series": [{"series": "on several surfaces: first Hf(NMe₂)₄ binds at X–H and loses NMe₂ as HNMe₂; and in this step N₂H₄ replaces the grafted group's NMe₂ with NHNH₂, releasing HNMe₂", "what_changes": "the surface", "here": "β-Si₃N₄(0001) with 6.0 NH₂ and 6.0 NH per nm²"}, {"series": "on β-Si₃N₄(0001) with 6.0 NH₂ and 6.0 NH per nm²: first M(NMe₂)₄ binds at N–H and loses NMe₂ as HNMe₂; and in this step N₂H₄ replaces the grafted group's NMe₂ with NHNH₂, releasing HNMe₂", "what_changes": "the central atom M", "here": "Hf"}, {"series": "on β-Si₃N₄(0001) with 6.0 NH₂ and 6.0 NH per nm²: first HfL₄ binds at N–H and loses L as HL; and in this step N₂H₄ replaces the grafted group's L with NHNH₂, releasing HL", "what_changes": "the ligand L", "here": "NMe₂"}, {"series": "on β-Si₃N₄(0001) with 6.0 NH₂ and 6.0 NH per nm²: first a precursor of Hf binds at N–H and loses NMe₂ as HNMe₂; and in this step N₂H₄ replaces the grafted group's NMe₂ with NHNH₂, releasing HNMe₂", "what_changes": "the rest of the precursor", "here": "Hf(NMe₂)₄"}, {"series": "on β-Si₃N₄(0001) with 6.0 NH₂ and 6.0 NH per nm²: first Hf(NMe₂)₄ binds at N–H and loses NMe₂ as HNMe₂; and in this step HY replaces the grafted group's NMe₂ with Y, releasing HNMe₂", "what_changes": "the molecule HY", "here": "N₂H₄"}], "method": {"slab": "The slab was cut from the bulk crystal, with five atomic planes. Its lowest layers are held at the bulk's places, and their cut bonds are capped with H. Its top was annealed with the learned potential PET-MAD-S 1.6, and r²SCAN+rVV10 then chose among several forms. The cell has r²SCAN+rVV10's own lattice constants. The crystal's own narrow channels run straight through the slab, to its held back. For this record DFT relaxed all but the 60 held atoms of the slab's 186 (HfSi₄₅C₆H₆₂N₇₂), in a periodic cell of 13.16 by 13.16 Å at 120° (1.50 nm²) that is 27.5 Å high.", "dft": "Plane-wave PAW DFT in our DFT code, with a cutoff of 510 eV (around which the plane waves fade out), the Γ point alone, Gaussian smearing of 0.01 eV and a dipole correction. Each gas is one molecule in a box, at the same cutoff. Structures were converged on r²SCAN+rVV10's own forces, to 0.03 eV/Å unless a doubt says otherwise, by our optimiser, in which a learned potential only chooses the next point. Each energy is then a single point with a search for lower electronic states, magnetic ones included. The values in HSE06-D3(BJ), rev-vdW-DF2, RPBE and ωB97M-V are such single points on r²SCAN+rVV10's structures, and not those methods' own minima or saddles. RPBE has no dispersion term, so can put a state that dispersion binds, as it does a large adsorbed molecule, far too high.", "search": "Paths were searched with the potential PET-MAD (PET-MAD-S 1.6, learned from r²SCAN without spin), with D3(BJ) added. From 10 choices of reacting atoms it relaxed 211 poses with the bonds half made, tried to climb from 32 of them to saddles, and drove the bonds from 20 other starts, and found 41 paths, repeats included. The choices were of these sorts: at the grafted Hf, with the molecule's hydrogen going straight to the NMe₂; at the grafted Hf, with the molecule's proton passed on by an NH₂ bonded to one Si; at the grafted Hf, with the molecule's proton passed on by an NH bonded to two Si; at the grafted Hf, with the molecule's proton passed on by an NH₂ bonded to one Hf and one Si; at the grafted Hf, with the molecule's proton passed on by an NH bonded to one Hf and one Si. A second learned potential made 187 further searches for saddles and relaxed 200 poses of the adsorbed gas. 10 of the lowest paths were then tried in DFT. The record gives one that runs downhill from the gas if there is one, and otherwise the lowest, preferring those without side reactions. Each saddle has a negative curvature in DFT, and was followed down on both sides. A lower path, or another reaction altogether, may exist. Any barrier between the gas and the path's start wasn't searched for in DFT.", "zero_point_terms": "They are harmonic, from the vibrations of 12 atoms at and around the reacting bonds, with all the others held. Each is for r²SCAN+rVV10's own states, and needn't suit a method whose value is between others. None is given for a value whose free molecule isn't wholly among those atoms.", "warnings": "The optimiser's points go through the program's interface for dynamics, which can warn of a trajectory's energy whenever the search jumps to an unrelated structure. A real change of electronic state at a given structure shows against its single point, and is then listed as a doubt."}, "known_errors": ["This sort of step missed our check against measurements. Against 4 measured apparent activation energies, of silanes with silica's OH and of water with Al–CH₃, with zero-point terms added, r²SCAN+rVV10 was off by 0.27 eV on average (31% of their mean size), and too low in 2. On the same structures the error was 0.26 eV (30%) in HSE06-D3(BJ), 0.28 eV (33%) in rev-vdW-DF2, 0.48 eV (56%) in RPBE. Of 5 differences over 0.3 eV between those cases, r²SCAN+rVV10 had the right sign in 3, and was off by 0.45 eV (55%) on average. One reference was measured in supercritical CO₂, and one is our slope through two measured rates. No barrier of a metal precursor, or on a nitride, was checked. As a rough test of energies, one molecule's ligand exchanges in r²SCAN+rVV10 released this share of a whole cycle's measured heat, which includes the film's condensation: 72% for Al₂O₃.", "In 97 random steps of this kind, searched with one potential, a second search with twice the tries found a path more than 0.1 eV lower, or one with no barrier, in 16, where barriers averaged 0.9 eV. Three slower ones hadn't ended, and neither search can find a mechanism that wasn't among its routes.", "On our structures, mostly of non-metals, VASP's single points repeated 133 of r²SCAN+rVV10's barriers to 0.008 eV on average (1% of their mean size), and 159 reaction energies to 0.012 eV (1%). A finer k-mesh moved such values by under 0.01 eV on average (under 1%), and by 0.17 eV at most.", "Energies are electronic ones, extrapolated to no smearing, with no zero-point, thermal or entropy terms and no spin–orbit coupling. They hold for this slab and coverage, and the slab's size wasn't varied for this case."], "reacting_bonds": {"site_and_mechanism": "at the grafted Hf, with the molecule's hydrogen going straight to the NMe₂", "bonds_to_form": ["H189–N161", "Hf159–N187"], "bonds_to_break": ["N187–H189"], "bonds_free_to_break_or_stay": ["Hf159–N161"]}, "outcome": "One saddle was found on the path.", "values": [{"quantity": "barrier", "definition": "The energy of the saddle less that of the path's start.", "eV": {"r²SCAN+rVV10": 1.01, "HSE06-D3(BJ)": 1.0, "rev-vdW-DF2": 0.94, "RPBE": 0.84, "ωB97M-V": 1.13}, "agreement": "The slab's 4 methods with dispersion span 0.19 eV, or 19% of r²SCAN+rVV10's value.", "zero_point_term_to_add_eV": {"r²SCAN+rVV10": -0.16}}, {"quantity": "saddle's energy from the gas", "definition": "The energy of the saddle less that of the reactants apart. It's negative where the saddle lies below the gas's level.", "eV": {"r²SCAN+rVV10": 0.07, "HSE06-D3(BJ)": 0.12, "rev-vdW-DF2": 0.1, "RPBE": 0.58, "ωB97M-V": 0.25}, "agreement": "The slab's 4 methods with dispersion agree on the sign, and span 0.18 eV. RPBE, without dispersion, has the same sign as r²SCAN+rVV10."}, {"quantity": "reverse barrier", "definition": "The energy of the saddle less that of the path's end.", "eV": {"r²SCAN+rVV10": 0.28, "HSE06-D3(BJ)": 0.27, "rev-vdW-DF2": 0.25, "RPBE": 0.24, "ωB97M-V": 0.39}, "agreement": "The slab's 4 methods with dispersion span 0.14 eV, or 50% of r²SCAN+rVV10's value.", "zero_point_term_to_add_eV": {"r²SCAN+rVV10": -0.14}}, {"quantity": "adsorption energy", "definition": "The energy of the path's start less that of the reactants apart. It's negative where the gas binds. The value includes a change of the surface's own, in which N133–Hf159 parted. Only places near the reacting sites were searched.", "eV": {"r²SCAN+rVV10": -0.94, "HSE06-D3(BJ)": -0.88, "rev-vdW-DF2": -0.84, "RPBE": -0.26, "ωB97M-V": -0.87}, "agreement": "The slab's 4 methods with dispersion agree on the sign, and span 0.10 eV, or 11% of r²SCAN+rVV10's value. RPBE, without dispersion, has the same sign as r²SCAN+rVV10."}, {"quantity": "reaction energy", "definition": "The energy of the products apart less that of the reactants apart. It's negative where the step releases energy. The surface after was relaxed from this path's end, and may not be in its lowest form.", "eV": {"r²SCAN+rVV10": 0.09, "HSE06-D3(BJ)": 0.02, "rev-vdW-DF2": 0.01, "RPBE": -0.48, "ωB97M-V": 0.2}, "agreement": "The slab's 4 methods with dispersion agree on the sign, and span 0.19 eV. RPBE, without dispersion, has the opposite sign to r²SCAN+rVV10."}, {"quantity": "reaction energy to the lowest product found", "definition": "The same equation's energy, to the lowest product of a separate search over sites and conformers, which a learned potential proposed and DFT relaxed. No path to that product was calculated. This case's series take this value. Its route or site, before it relaxed: at the grafted Hf, with the molecule's proton passed on by an NH₂ bonded to one Hf and one Si. In it N133 is bonded to H139, H189, Si85 and Hf159; Hf159 is bonded to N161, N170, N151, N187 and N133; N187 is bonded to H190, N188 and Hf159; H189 is bonded to N133. It's the lower of the two in r²SCAN+rVV10, but in RPBE the product of the plain reaction energy lies lower.", "eV": {"r²SCAN+rVV10": -0.4, "HSE06-D3(BJ)": -0.35, "rev-vdW-DF2": -0.37, "RPBE": -0.4, "ωB97M-V": -0.33}, "agreement": "The slab's 4 methods with dispersion agree on the sign, and span 0.07 eV, or 18% of r²SCAN+rVV10's value. RPBE, without dispersion, has the same sign as r²SCAN+rVV10."}, {"quantity": "reaction energy before anything leaves", "definition": "The energy of the path's end less that of the reactants apart.", "eV": {"r²SCAN+rVV10": -0.2, "HSE06-D3(BJ)": -0.15, "rev-vdW-DF2": -0.14, "RPBE": 0.34, "ωB97M-V": -0.14}, "agreement": "The slab's 4 methods with dispersion agree on the sign, and span 0.06 eV, or 30% of r²SCAN+rVV10's value. RPBE, without dispersion, has the opposite sign to r²SCAN+rVV10."}, {"quantity": "desorption energy of what leaves", "definition": "The energy of the products apart less that of the path's end. It includes the surface's relaxation afterwards, and no barrier to it was searched for.", "eV": {"r²SCAN+rVV10": 0.29, "HSE06-D3(BJ)": 0.17, "rev-vdW-DF2": 0.15, "RPBE": -0.82, "ωB97M-V": 0.33}, "agreement": "The slab's 4 methods with dispersion agree on the sign, and span 0.18 eV, or 62% of r²SCAN+rVV10's value. RPBE, without dispersion, has the opposite sign to r²SCAN+rVV10."}], "rate_constants": {"about": "log₁₀ of rates in s⁻¹ over one saddle at one site, by harmonic transition-state theory. Each takes its method's energies, and r²SCAN+rVV10's quantum vibrations of the atoms that the zero-point terms cover, with those under 50 cm⁻¹ raised to that. The spread is that of the methods with dispersion. It isn't the whole error, since tunnelling, other paths, anharmonic motion and the other atoms' entropy are left out. None is given where a barrier is too low for the theory, or from a molecule that the method binds by under 3kT. They haven't been checked against measurements, and aren't rates of growth or etching.", "tables": [{"of": "From the path's start over the saddle. The molecule can desorb instead, so this doesn't rank gases by how readily they react.", "rates": [{"celsius": 100, "log10_per_second": {"r²SCAN+rVV10": 1.3, "HSE06-D3(BJ)": 1.4, "rev-vdW-DF2": 2.2, "RPBE": 3.6, "ωB97M-V": -0.3}, "spread_in_decades": 2.5}, {"celsius": 200, "log10_per_second": {"r²SCAN+rVV10": 3.8, "HSE06-D3(BJ)": 3.9, "rev-vdW-DF2": 4.5, "RPBE": 5.6, "ωB97M-V": 2.6}, "spread_in_decades": 1.9}, {"celsius": 300, "log10_per_second": {"r²SCAN+rVV10": 5.4, "HSE06-D3(BJ)": 5.5, "rev-vdW-DF2": 6.0, "RPBE": 6.9, "ωB97M-V": 4.4}, "spread_in_decades": 1.6}, {"celsius": 400, "log10_per_second": {"r²SCAN+rVV10": 6.6, "HSE06-D3(BJ)": 6.6, "rev-vdW-DF2": 7.1, "RPBE": 7.9, "ωB97M-V": 5.7}, "spread_in_decades": 1.4}]}, {"of": "Backwards from the path's end over the saddle. The molecule can desorb instead, so this doesn't rank gases by how readily they react.", "rates": [{"celsius": 100, "log10_per_second": {"r²SCAN+rVV10": 10.9, "HSE06-D3(BJ)": 11.0, "rev-vdW-DF2": 11.3, "RPBE": null, "ωB97M-V": 9.3}, "spread_in_decades": 2.0}, {"celsius": 200, "log10_per_second": {"r²SCAN+rVV10": 11.3, "HSE06-D3(BJ)": 11.5, "rev-vdW-DF2": 11.6, "RPBE": null, "ωB97M-V": 10.1}, "spread_in_decades": 1.5}, {"celsius": 300, "log10_per_second": {"r²SCAN+rVV10": 11.7, "HSE06-D3(BJ)": 11.7, "rev-vdW-DF2": null, "RPBE": null, "ωB97M-V": 10.6}}, {"celsius": 400, "log10_per_second": {"r²SCAN+rVV10": 11.9, "HSE06-D3(BJ)": null, "rev-vdW-DF2": null, "RPBE": null, "ωB97M-V": 11.0}}]}]}, "notes": ["The first path began above the adsorbed complex, and had its top at +0.21 eV from the reactants apart in r²SCAN+rVV10. So the potential also drove the step's bonds from that complex, and DFT tried the lowest of those paths. This record gives the second path. The first's last energy is -0.18 eV."], "states": {"about": "All of these are r²SCAN+rVV10's, unless a key names another method. An atom's number is its place in the cell, and a bonded neighbour is any atom within about 1.3 times the sum of the covalent radii, which at a saddle can be a mere contact. Energies count from the surface before the step, with any arriving gas far away. An imaginary wavenumber is from DFT's curvature along a direction that the optimiser's model gave, so its size is a lower limit. Stiff vibrations are the harmonic ones above 1300 cm⁻¹, of the atoms around the reacting bonds alone. A slab's gap and edges are those of the whole thin slab at its k-points, surface states and underside included, so they aren't the material's own. Where a molecule has no bound empty level, its LUMO is a state of its box. The dipole is the whole cell's, and is positive where its positive end is on top.", "in_order": [{"state": "the surface before the step", "is": "a minimum", "lengths_Å": {"Hf159–N161": 2.06}, "bonded_neighbours_Å": {"Hf159": "N161 2.06, N170 2.06, N151 2.12, N179 2.12, N133 2.62", "N161": "C160 1.45, C162 1.45, Hf159 2.06"}, "bader_charges_e": {"Hf159": 2.48, "N161": -1.25}, "gap_eV": {"r²SCAN+rVV10": 3.32, "HSE06-D3(BJ)": 3.87}, "band_edges_from_the_vacuum_eV": {"r²SCAN+rVV10": {"highest_filled": -4.29, "lowest_empty": -0.98}, "HSE06-D3(BJ)": {"highest_filled": -4.89, "lowest_empty": -1.02}}, "dipole_e_Å": 0.28}, {"state": "the arriving gas", "is": "a molecule of N₂H₄", "lengths_Å": {"N187–H189": 1.02}, "stiff_vibrations_per_cm": [1328, 1676, 3446, 3549], "bonded_neighbours_Å": {"N187": "H190 1.01, H189 1.02, N188 1.43", "H189": "N187 1.02"}, "bader_charges_e": {"N187": -0.69, "H189": 0.33}, "homo_lumo_gap_eV": {"r²SCAN+rVV10": 5.77, "HSE06-D3(BJ)": 6.32}}, {"state": "the path's start", "is": "a minimum", "energy_eV": -0.94, "lengths_Å": {"H189–N161": 3.07, "Hf159–N187": 2.46, "N187–H189": 1.03, "Hf159–N161": 2.08}, "stiff_vibrations_per_cm": [1307, 1373, 1683, 3308, 3375], "bonded_neighbours_Å": {"Hf159": "N170 2.04, N161 2.08, N179 2.08, N151 2.09, N187 2.46", "N161": "C160 1.44, C162 1.45, Hf159 2.08", "N187": "H190 1.02, H189 1.03, N188 1.45, Hf159 2.46", "H189": "N187 1.03"}, "bader_charges_e": {"Hf159": 2.48, "N161": -1.26, "N187": -0.81, "H189": 0.39, "sum over the atoms from the gas": 0.0}, "gap_eV": {"r²SCAN+rVV10": 3.59, "HSE06-D3(BJ)": 4.14}, "dipole_e_Å": 0.41, "other_bonds_since_the_reactants": "N133–Hf159 parted"}, {"state": "the saddle", "is": "a saddle", "energy_eV": 0.07, "lengths_Å": {"H189–N161": 1.27, "Hf159–N187": 2.29, "N187–H189": 1.35, "Hf159–N161": 2.29}, "angles_deg": {"N187–H189–N161": 147, "Hf159–N161–H189": 74, "H189–N187–Hf159": 73, "N161–Hf159–N187": 66}, "imaginary_wavenumber_per_cm": 1168, "stiff_vibrations_per_cm": [1391, 1637, 1693, 3438], "bonded_neighbours_Å": {"Hf159": "N151 2.04, N170 2.04, N179 2.09, N187 2.29, N161 2.29, H189 2.28", "N161": "H189 1.27, C160 1.45, C162 1.46, Hf159 2.29", "N187": "H190 1.02, H189 1.35, N188 1.45, Hf159 2.29", "H189": "N161 1.27, N187 1.35, Hf159 2.28"}, "bader_charges_e": {"Hf159": 2.48, "N161": -1.23, "N187": -0.93, "H189": 0.48}, "gap_eV": {"r²SCAN+rVV10": 3.49, "HSE06-D3(BJ)": 3.96}, "dipole_e_Å": 0.88, "other_bonds_since_the_reactants": "N133–Hf159 parted"}, {"state": "the path's end", "is": "a minimum", "energy_eV": -0.2, "lengths_Å": {"H189–N161": 1.02, "Hf159–N187": 2.13, "N187–H189": 2.19, "Hf159–N161": 2.45}, "stiff_vibrations_per_cm": [1430, 1443, 3354, 3434], "bonded_neighbours_Å": {"Hf159": "N151 2.03, N170 2.05, N187 2.13, N179 2.14, N161 2.45", "N161": "H189 1.02, C162 1.47, C160 1.47, Hf159 2.45", "N187": "H190 1.02, N188 1.44, Hf159 2.13", "H189": "N161 1.02"}, "bader_charges_e": {"Hf159": 2.47, "N161": -1.12, "N187": -0.96, "H189": 0.41}, "gap_eV": {"r²SCAN+rVV10": 3.38, "HSE06-D3(BJ)": 3.88}, "dipole_e_Å": 0.93, "other_bonds_since_the_reactants": "N133–Hf159 parted"}, {"state": "the surface after the step", "is": "a minimum", "lengths_Å": {"Hf159–N187": 2.03}, "stiff_vibrations_per_cm": [1424, 3419], "bonded_neighbours_Å": {"Hf159": "N151 2.02, N187 2.03, N170 2.04, N179 2.05", "N187": "H190 1.02, N188 1.45, Hf159 2.03"}, "bader_charges_e": {"Hf159": 2.42, "N187": -0.97}, "gap_eV": {"r²SCAN+rVV10": 3.59, "HSE06-D3(BJ)": 4.06}, "band_edges_from_the_vacuum_eV": {"r²SCAN+rVV10": {"highest_filled": -4.2, "lowest_empty": -0.62}, "HSE06-D3(BJ)": {"highest_filled": -4.8, "lowest_empty": -0.73}}, "dipole_e_Å": 0.8, "other_bonds_since_the_reactants": "N133–Hf159 parted"}, {"state": "the leaving gas", "is": "a molecule of C₂H₇N", "lengths_Å": {"H189–N161": 1.01}, "stiff_vibrations_per_cm": [1477, 3517], "bonded_neighbours_Å": {"N161": "H189 1.01, C162 1.45, C160 1.45", "H189": "N161 1.01"}, "bader_charges_e": {"N161": -1.03, "H189": 0.34}, "homo_lumo_gap_eV": {"r²SCAN+rVV10": 5.15, "HSE06-D3(BJ)": 5.6}}]}, "structures": {"about": "Positions in Å of the reacting groups and the atoms that hold them, with the vacuum along +z. The slab is periodic in its plane, so two bonded atoms may be printed a cell apart. The minima and saddles are r²SCAN+rVV10's.", "the path's start": "N151 0.16 5.13 14.46; Hf159 0.28 4.68 16.50; C160 0.05 1.50 17.03; N161 0.32 2.84 17.48; C162 0.55 2.86 18.91; H163 0.86 0.80 17.32; H164 -0.88 1.10 17.46; H165 -0.03 1.46 15.94; H166 -0.33 2.49 19.47; H167 0.77 3.87 19.27; H168 1.40 2.22 19.20; N170 -0.62 6.09 17.67; N179 2.24 5.14 17.01; N187 -1.98 3.86 15.94; N188 -2.78 3.51 17.09; H189 -1.87 3.03 15.34; H190 -2.55 4.49 15.38; H191 -3.34 2.69 16.87; H192 -2.12 3.24 17.80", "the saddle": "N151 0.22 5.19 14.49; Hf159 0.29 4.85 16.50; C160 -0.12 1.46 17.10; N161 -0.34 2.85 17.43; C162 -0.36 3.04 18.88; H163 0.77 1.05 17.60; H164 -0.97 0.83 17.40; H165 0.04 1.34 16.03; H166 -1.09 2.38 19.37; H167 -0.65 4.07 19.12; H168 0.62 2.86 19.33; N170 0.04 6.54 17.60; N179 2.26 4.49 17.11; N187 -1.97 4.49 16.47; N188 -2.93 5.25 17.26; H189 -1.40 3.39 16.99; H190 -2.41 4.35 15.56; H191 -3.35 4.62 17.94; H192 -2.39 5.93 17.79", "the path's end": "N151 0.21 5.20 14.47; Hf159 0.13 4.81 16.47; C160 -0.18 1.19 17.09; N161 -0.57 2.60 17.26; C162 -0.79 2.92 18.68; H163 0.63 0.95 17.78; H164 -1.02 0.53 17.32; H165 0.16 1.01 16.07; H166 -1.49 2.22 19.15; H167 -1.20 3.93 18.77; H168 0.16 2.88 19.21; N170 0.08 6.52 17.60; N179 2.07 4.28 17.18; N187 -2.00 4.85 16.38; N188 -2.96 5.53 17.21; H189 -1.46 2.77 16.78; H190 -2.49 4.60 15.53; H191 -3.32 4.89 17.92; H192 -2.45 6.24 17.72"}, "run_times": ["search for the lowest product with the learned potential PET-MAD and D3(BJ), 2 runs (192 to 196 atoms): 1,031 to 1,055 s each on 16 vCPUs (AMD EPYC).", "first guesses at the step's saddles with the learned potential PET-MAD and D3(BJ), 2 runs (192 to 196 atoms): 968 to 1,481 s each on 16 vCPUs (AMD EPYC).", "relaxations with a learned potential, and not DFT, 3 runs (182 to 192 atoms): 39 to 75 s each on one shared H100.", "checks of the proposed structures with the learned potential PET-MAD and D3(BJ), 3 runs (192 to 196 atoms): 86 to 884 s each on 8 vCPUs (AMD EPYC).", "r²SCAN+rVV10 relaxation in our DFT code, with the learned potential PET-MAD choosing the steps, 17 runs (159 to 192 atoms): 33 to 326 s each on 16 vCPUs (AMD EPYC, AMD EPYC 9755, Intel Xeon).", "r²SCAN+rVV10 single point in our DFT code, with a search for lower electronic states, 23 runs (159 to 192 atoms): 46 to 230 s each on 16 vCPUs (AMD EPYC, AMD EPYC 9755).", "r²SCAN+rVV10 relaxation of a molecule in our DFT code, with the learned potential PET-MAD choosing the steps (37 atoms): 147 s on 16 vCPUs (AMD EPYC).", "r²SCAN+rVV10 single point of a molecule in our DFT code, with a search for lower electronic states (37 atoms): 45 s on 16 vCPUs (AMD EPYC).", "search for the step's paths with the learned potential PET-MAD and D3(BJ) (192 atoms): 13,478 s on 16 vCPUs (AMD EPYC).", "searches for saddles and their ends with a learned potential, and not DFT, 3 runs (192 atoms): 48 to 566 s each on one shared H100.", "turning groups about their bonds, with no energies: 3 s on 4 vCPUs (Intel Xeon).", "r²SCAN+rVV10 relaxation of a molecule in our DFT code, with the learned potential PET-MAD choosing the steps, 4 runs (6 to 10 atoms): 12 to 37 s each on 8 vCPUs (AMD EPYC, AMD EPYC 9755).", "r²SCAN+rVV10 single point of a molecule in our DFT code, with a search for lower electronic states, 4 runs (6 to 10 atoms): 12 to 37 s each on 8 vCPUs (AMD EPYC, AMD EPYC 9755).", "r²SCAN+rVV10 search for saddles and their ends in our DFT code, with the learned potential PET-MAD choosing the steps, 2 runs (192 atoms): 826 to 2,705 s each on 16 vCPUs (AMD EPYC, AMD EPYC 9755).", "rev-vdW-DF2 single point in our DFT code, with a search for lower electronic states, 2 runs (182 to 186 atoms): 80 to 81 s each on 16 vCPUs (AMD EPYC, Intel Xeon).", "RPBE single point in our DFT code, with a search for lower electronic states, 2 runs (182 to 186 atoms): 48 to 84 s each on 16 vCPUs (AMD EPYC, Intel Xeon).", "HSE06-D3(BJ) single point in our DFT code, with a search for lower electronic states, 2 runs (182 to 186 atoms): 14 to 19 s each on one H200.", "ωB97M-V single point in our DFT code, with a search for lower electronic states, 2 runs (182 to 186 atoms): 29 to 47 s each on one H200.", "rev-vdW-DF2 single point of a molecule in our DFT code, with a search for lower electronic states, 2 runs (6 to 10 atoms): 9 to 23 s each on 8 vCPUs (AMD EPYC).", "RPBE single point of a molecule in our DFT code, with a search for lower electronic states, 2 runs (6 to 10 atoms): 5 to 14 s each on 8 vCPUs (AMD EPYC).", "HSE06-D3(BJ) single point of a molecule in our DFT code, with a search for lower electronic states, 2 runs (6 to 10 atoms): 11 to 26 s each on 8 vCPUs (AMD EPYC).", "ωB97M-V single point of a molecule in our DFT code, with a search for lower electronic states, 2 runs (6 to 10 atoms): 32 to 53 s each on 8 vCPUs (AMD EPYC).", "rev-vdW-DF2 single points on 4 structures in our DFT code, with a search for lower electronic states, 2 runs (192 atoms): 301 to 370 s each on 16 vCPUs (AMD EPYC, AMD EPYC 9755).", "RPBE single points on 4 structures in our DFT code, with a search for lower electronic states, 2 runs (192 atoms): 194 to 252 s each on 16 vCPUs (AMD EPYC 9755, Intel Xeon).", "HSE06-D3(BJ) single points on 4 structures in our DFT code, with a search for lower electronic states (192 atoms): 50 s on one H200.", "ωB97M-V single points on 4 structures in our DFT code, with a search for lower electronic states (192 atoms): 110 s on one H200.", "r²SCAN+rVV10 force constants by finite differences in our DFT code, 9 runs (182 to 192 atoms): 502 to 1,408 s each on 16 vCPUs (AMD EPYC, AMD EPYC 9755).", "r²SCAN+rVV10 force constants by finite differences in our DFT code, 2 runs (6 to 10 atoms): 62 to 87 s each on 8 vCPUs (AMD EPYC).", "search for paths from the adsorbed complex with the learned potential PET-MAD and D3(BJ) (192 atoms): 1,291 s on 8 vCPUs (AMD EPYC).", "r²SCAN+rVV10 search for a saddle in our DFT code, with the learned potential PET-MAD choosing the steps, 2 runs (192 atoms): 136 to 200 s each on 16 vCPUs (AMD EPYC, Intel Xeon).", "HSE06-D3(BJ) single points on 4 structures in our DFT code, with a search for lower electronic states (192 atoms): 79 s on one H100.", "ωB97M-V single points on 4 structures in our DFT code, with a search for lower electronic states (192 atoms): 104 s on one H100."]}